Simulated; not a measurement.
{"material": "amorphous B₀.₈Ti₀.₂O₁.₃₇N₀.₁₅ on Si", "family": "amorphous insulators on silicon, germanium and other cubic channels", "design": {"channel": "Si", "host": "B", "guest": "Ti", "share": 0.2, "nitrogen": 0.1}, "what": "one cell of amorphous B₀.₈Ti₀.₂O₁.₃₇N₀.₁₅", "formula": "Ti10B40N8O68", "method": "Quenched from the melt with the learned potential PET-MAD, which also gave the vibrations, and relaxed with its cell in r²SCAN (our DFT code). The gap with vibrations is from one snapshot, so its difference from the gap at rest is noisy. A gap is at Γ. It passes over one filled level for every 20 anions, and up to as many empty ones that are spread over fewer than ten atoms. The optical permittivity is from r²SCAN in VASP.", "check_against_measurements": {"summary": "This method failed its check, against internal photoemission from one group on 12 channels and photoemission from seven groups on silicon. Between channels, a change in the insulator's conduction edge over the channel's valence edge was 0.68 eV off (root mean square), where 0.5 was allowed and predicting no change gives 0.70. A change of insulator was 0.69 eV off for electrons, against 0.64, and 0.87 for holes, against 0.92. Without silica, both were about twice as far off as predicting no change. Against internal photoemission, the conduction edges of insulators other than silica lay 0.5 eV too low on silicon, on average, and 0.5 eV too high on germanium. Barriers for holes were 0.7 eV too high on average, and Al₂O₃'s and HfO₂'s on silicon 0.9 to 2.3 eV too high. Nine of the alloy channels weren't compared, SiGe among them. The channel's gap, which the barrier for electrons subtracts, is unchecked, as are the density, the permittivity and the bonds.", "properties": {}}, "caveats": ["By our own rule, a cell is partly crystallised if its cations' strongest Bragg peak is over half a perfect crystal's. Glassy ones have 0.15 to 0.4 of it, and some lie between.", "The hybrid's gaps of these glasses can miss those of real films by about 2 eV either way. Silica's is 9.9 eV against a measured 8.9 (Afanas'ev and Stesmans, 2000)."], "quench_ps": 14.1, "partly_crystallised": false, "density_g_cm3": 1.916, "optical_permittivity_zz": 2.416, "gap_ev": {"r2scan": 3.654, "hse06": 4.774, "dielectric_dependent_pbe0": 7.124, "dielectric_dependent_pbe0_with_vibrations": 7.01}, "cations": {"B": {"anions_around": 2.975, "median_bond_angstrom": 1.372}, "Ti": {"anions_around": 4.6, "median_bond_angstrom": 1.825}}, "largest_force_left_ev_angstrom": 0.032, "structure_from_learned_potential": {"lattice_angstrom": [[12.22, 0.0, 0.0], [0.0, 12.22, 0.0], [0.0, 0.0, 12.22]], "sites_fractional": [["B", 0.2187, 0.0992, 0.1018], ["O", 0.6576, 0.3042, 0.9496], ["O", 0.7507, 0.8461, 0.395], ["O", 0.7078, 0.2111, 0.3678], ["O", 0.4349, 0.1397, 0.6219], ["B", 0.2395, 0.7777, 0.2422], ["O", 0.159, 0.2865, 0.5119], ["B", 0.0285, 0.753, 0.5174], ["O", 0.1, 0.0975, 0.3904], ["B", 0.7645, 0.9451, 0.3436], ["B", 0.2236, 0.5995, 0.9059], ["O", 0.3844, 0.4458, 0.2611], ["O", 0.3232, 0.4557, 0.7607], ["B", 0.8198, 0.7169, 0.8071], ["O", 0.8484, 0.2721, 0.9818], ["B", 0.4916, 0.9253, 0.4344], ["B", 0.6198, 0.2566, 0.4146], ["N", 0.2766, 0.1257, 0.4895], ["B", 0.6037, 0.5444, 0.6236], ["B", 0.5063, 0.0013, 0.878], ["B", 0.4155, 0.122, 0.7425], ["B", 0.8842, 0.7851, 0.1586], ["N", 0.0253, 0.371, 0.9671], ["Ti", 0.3541, 0.588, 0.2954], ["Ti", 0.4287, 0.3345, 0.344], ["O", 0.8482, 0.0127, 0.3781], ["O", 0.1894, 0.7, 0.8694], ["B", 0.9616, 0.2694, 0.9741], ["Ti", 0.7537, 0.1354, 0.2487], ["O", 0.8123, 0.7169, 0.1268], ["B", 0.1953, 0.0575, 0.4303], ["O", 0.773, 0.4516, 0.9378], ["O", 0.1101, 0.0696, 0.1133], ["O", 0.7888, 0.3207, 0.5765], ["O", 0.4551, 0.027, 0.7798], ["O", 0.8161, 0.1324, 0.6313], ["O", 0.4142, 0.7453, 0.9864], ["B", 0.7222, 0.3876, 0.6369], ["B", 0.375, 0.0802, 0.5291], ["O", 0.0094, 0.1696, 0.9752], ["Ti", 0.578, 0.1965, 0.0221], ["O", 0.9466, 0.751, 0.5938], ["O", 0.4714, 0.0669, 0.1481], ["B", 0.8387, 0.2227, 0.567], ["B", 0.4836, 0.8305, 0.0015], ["N", 0.0326, 0.9666, 0.9727], ["O", 0.2334, 0.3478, 0.9616], ["O", 0.5727, 0.3507, 0.38], ["O", 0.9094, 0.965, 0.8155], ["O", 0.0822, 0.7555, 0.0197], ["O", 0.2113, 0.8636, 0.1782], ["O", 0.4826, 0.4377, 0.8671], ["B", 0.7644, 0.3418, 0.9579], ["Ti", 0.9534, 0.1216, 0.3766], ["O", 0.7324, 0.9975, 0.7419], ["O", 0.4437, 0.2575, 0.0284], ["O", 0.0728, 0.8522, 0.4892], ["O", 0.9001, 0.1731, 0.2467], ["O", 0.2213, 0.9507, 0.4152], ["N", 0.693, 0.986, 0.2584], ["Ti", 0.0772, 0.8784, 0.105], ["O", 0.6274, 0.5945, 0.95], ["B", 0.1427, 0.4058, 0.9086], ["B", 0.9108, 0.6527, 0.6353], ["Ti", 0.7805, 0.5951, 0.0274], ["O", 0.6044, 0.5641, 0.733], ["B", 0.1651, 0.6594, 0.3988], ["O", 0.2291, 0.5712, 0.3739], ["N", 0.341, 0.5738, 0.9195], ["B", 0.5508, 0.1592, 0.595], ["O", 0.0367, 0.8185, 0.8407], ["O", 0.9162, 0.2089, 0.488], ["O", 0.3438, 0.3138, 0.4642], ["O", 0.4263, 0.2032, 0.2764], ["N", 0.1923, 0.7658, 0.3531], ["O", 0.5289, 0.5957, 0.5582], ["O", 0.6668, 0.5544, 0.1271], ["Ti", 0.3248, 0.2402, 0.9402], ["O", 0.8485, 0.6446, 0.7261], ["B", 0.2206, 0.426, 0.7263], ["B", 0.8125, 0.9259, 0.778], ["B", 0.3926, 0.1267, 0.2037], ["B", 0.5431, 0.6415, 0.4583], ["O", 0.5659, 0.0788, 0.9318], ["O", 0.4623, 0.6391, 0.3825], ["O", 0.6985, 0.3731, 0.7438], ["B", 0.1395, 0.3946, 0.5384], ["B", 0.7279, 0.0903, 0.6825], ["O", 0.1453, 0.5233, 0.9272], ["B", 0.4106, 0.6348, 0.994], ["O", 0.3055, 0.6946, 0.2035], ["O", 0.6731, 0.4698, 0.5769], ["B", 0.0449, 0.0723, 0.0144], ["O", 0.9418, 0.5561, 0.5874], ["O", 0.492, 0.8982, 0.9128], ["O", 0.3637, 0.2009, 0.7951], ["B", 0.1022, 0.7568, 0.9101], ["B", 0.656, 0.8037, 0.4351], ["O", 0.4758, 0.582, 0.0721], ["B", 0.2592, 0.2458, 0.4909], ["O", 0.5411, 0.8484, 0.0963], ["N", 0.9577, 0.8563, 0.1934], ["Ti", 0.6276, 0.4684, 0.8441], ["O", 0.7832, 0.8192, 0.7808], ["O", 0.4287, 0.9892, 0.5025], ["Ti", 0.551, 0.95, 0.2037], ["O", 0.8216, 0.6791, 0.9114], ["B", 0.9765, 0.4567, 0.0175], ["O", 0.0617, 0.4497, 0.4827], ["O", 0.2824, 0.1089, 0.1927], ["O", 0.6233, 0.137, 0.6726], ["B", 0.9919, 0.9167, 0.8754], ["O", 0.4709, 0.9175, 0.325], ["O", 0.1998, 0.4439, 0.6178], ["B", 0.3825, 0.4877, 0.8508], ["B", 0.0259, 0.5515, 0.5138], ["O", 0.563, 0.1971, 0.4941], ["O", 0.9232, 0.5257, 0.0719], ["O", 0.6731, 0.187, 0.1369], ["B", 0.1587, 0.8586, 0.4167], ["O", 0.2587, 0.1206, 0.9996], ["N", 0.0733, 0.6519, 0.4736], ["O", 0.6406, 0.6948, 0.4348], ["O", 0.1425, 0.3824, 0.7925], ["O", 0.5774, 0.8728, 0.4812], ["B", 0.5856, 0.5749, 0.0551]]}, "structure_after_r2scan": {"lattice_angstrom": [[11.926, 0.129, -0.165], [0.129, 12.324, -0.207], [-0.165, -0.207, 12.457]], "sites_fractional": [["B", 0.2234, 0.0979, 0.1066], ["O", 0.6657, 0.2916, 0.9362], ["O", 0.751, 0.8358, 0.3768], ["O", 0.6919, 0.2092, 0.3601], ["O", 0.4347, 0.1281, 0.6212], ["B", 0.2363, 0.7765, 0.237], ["O", 0.1582, 0.2814, 0.5366], ["B", 0.0312, 0.7521, 0.5112], ["O", 0.0929, 0.0962, 0.3946], ["B", 0.7656, 0.9395, 0.3424], ["B", 0.2036, 0.5971, 0.9395], ["O", 0.3933, 0.4453, 0.257], ["O", 0.3152, 0.4612, 0.783], ["B", 0.8248, 0.7213, 0.8013], ["O", 0.8523, 0.2876, 0.9989], ["B", 0.4956, 0.9172, 0.4294], ["B", 0.6119, 0.2463, 0.4259], ["N", 0.2752, 0.12, 0.4861], ["B", 0.6006, 0.5628, 0.6255], ["B", 0.5108, 0.9847, 0.8697], ["B", 0.4198, 0.1018, 0.7371], ["B", 0.8882, 0.8012, 0.1502], ["N", 0.0301, 0.3735, 0.9585], ["Ti", 0.3567, 0.5877, 0.285], ["Ti", 0.4243, 0.3353, 0.3441], ["O", 0.8452, 0.0028, 0.3941], ["O", 0.165, 0.6787, 0.8745], ["B", 0.9646, 0.2817, 0.9802], ["Ti", 0.7443, 0.133, 0.2452], ["O", 0.8219, 0.7278, 0.1167], ["B", 0.1921, 0.0523, 0.4278], ["O", 0.7625, 0.4535, 0.9321], ["O", 0.1108, 0.0772, 0.1135], ["O", 0.7713, 0.3223, 0.58], ["O", 0.4641, 0.0075, 0.7684], ["O", 0.8169, 0.145, 0.6519], ["O", 0.4053, 0.7457, 0.9857], ["B", 0.7104, 0.3985, 0.6393], ["B", 0.3754, 0.0716, 0.5247], ["O", 0.0148, 0.1798, 0.9754], ["Ti", 0.5913, 0.1902, 0.0039], ["O", 0.9516, 0.7525, 0.5884], ["O", 0.4713, 0.0577, 0.1538], ["B", 0.8297, 0.227, 0.5801], ["B", 0.4831, 0.8252, 0.9955], ["N", 0.0367, 0.976, 0.9697], ["O", 0.2289, 0.3171, 0.9447], ["O", 0.5587, 0.3442, 0.4152], ["O", 0.9095, 0.9734, 0.8136], ["O", 0.0789, 0.7703, 0.0198], ["O", 0.2132, 0.8676, 0.1812], ["O", 0.4822, 0.4543, 0.8828], ["B", 0.765, 0.347, 0.9563], ["Ti", 0.9422, 0.1154, 0.3911], ["O", 0.7291, 1.0, 0.7373], ["O", 0.4502, 0.2484, 0.019], ["O", 0.0728, 0.8498, 0.4833], ["O", 0.8926, 0.1615, 0.261], ["O", 0.2175, 0.9464, 0.407], ["N", 0.6955, 0.9844, 0.2568], ["Ti", 0.0788, 0.8945, 0.1039], ["O", 0.6292, 0.6128, 0.9502], ["B", 0.133, 0.3595, 0.8989], ["B", 0.919, 0.6565, 0.6302], ["Ti", 0.7997, 0.6011, 0.0198], ["O", 0.5945, 0.5832, 0.7332], ["B", 0.164, 0.658, 0.3868], ["O", 0.2283, 0.5697, 0.3565], ["N", 0.3244, 0.5688, 0.9521], ["B", 0.5506, 0.1539, 0.6008], ["O", 0.0332, 0.8227, 0.8415], ["O", 0.9047, 0.2062, 0.501], ["O", 0.3234, 0.307, 0.4453], ["O", 0.4431, 0.2081, 0.2709], ["N", 0.186, 0.7627, 0.3424], ["O", 0.5279, 0.615, 0.5566], ["O", 0.6859, 0.5616, 0.1176], ["Ti", 0.331, 0.2106, 0.938], ["O", 0.8536, 0.6524, 0.7166], ["B", 0.2166, 0.4311, 0.7372], ["B", 0.8118, 0.9299, 0.776], ["B", 0.3998, 0.1285, 0.206], ["B", 0.5446, 0.6456, 0.455], ["O", 0.567, 0.0645, 0.9255], ["O", 0.4594, 0.6422, 0.38], ["O", 0.6822, 0.3874, 0.7421], ["B", 0.1422, 0.3931, 0.5493], ["B", 0.7271, 0.0985, 0.6932], ["O", 0.1285, 0.5347, 0.988], ["B", 0.4049, 0.6388, 0.0099], ["O", 0.3013, 0.6922, 0.1944], ["O", 0.6731, 0.4865, 0.5822], ["B", 0.0467, 0.0818, 0.0118], ["O", 0.9565, 0.5593, 0.5858], ["O", 0.4921, 0.8853, 0.9056], ["O", 0.3633, 0.1757, 0.795], ["B", 0.0914, 0.7572, 0.9121], ["B", 0.6616, 0.7948, 0.4252], ["O", 0.486, 0.5955, 0.0797], ["B", 0.2513, 0.239, 0.4909], ["O", 0.5449, 0.8449, 0.0882], ["N", 0.9556, 0.8788, 0.1861], ["Ti", 0.6212, 0.4907, 0.8425], ["O", 0.785, 0.8245, 0.7821], ["O", 0.4299, 0.9806, 0.497], ["Ti", 0.5515, 0.941, 0.2017], ["O", 0.83, 0.6794, 0.9001], ["B", 0.0251, 0.4856, 0.9983], ["O", 0.0757, 0.4496, 0.4809], ["O", 0.2851, 0.1202, 0.1975], ["O", 0.62, 0.1483, 0.6858], ["B", 0.9928, 0.9242, 0.8744], ["O", 0.4755, 0.9088, 0.3212], ["O", 0.1987, 0.447, 0.6308], ["B", 0.3731, 0.4934, 0.8753], ["B", 0.037, 0.5526, 0.5095], ["O", 0.5715, 0.1747, 0.4997], ["O", 0.9376, 0.5356, 0.0468], ["O", 0.6766, 0.1764, 0.1233], ["B", 0.1547, 0.8552, 0.4083], ["O", 0.2693, 0.1002, 0.0067], ["N", 0.0772, 0.6511, 0.4658], ["O", 0.6466, 0.6869, 0.4272], ["O", 0.1316, 0.3886, 0.794], ["O", 0.5838, 0.8642, 0.4757], ["B", 0.5975, 0.5891, 0.054]]}, "run_times": ["r²SCAN and HSE06 on the channel's crystal in our DFT code (8 atoms): 26 s on 16 vCPUs (Intel Xeon).", "melt, quench and vibrations of the glass with PET-MAD, 6 runs (126 atoms): 2,942 to 3,735 s each on 4 vCPUs (AMD EPYC).", "r²SCAN relaxation of the glass in our DFT code, 6 runs (126 atoms): 288 to 784 s each on 16 vCPUs (AMD EPYC, Intel Xeon).", "levels of the glass in our DFT code, once with HSE06 and twice with dielectric-dependent PBE0, 6 runs (126 atoms): 261 to 479 s each on 16 vCPUs (AMD EPYC, Intel Xeon).", "melt and quench of the insulator on the channel with PET-MAD, 10 runs (242 atoms): 743 to 1,336 s each on 16 vCPUs (AMD EPYC, Intel Xeon).", "r²SCAN relaxation of the stack in our DFT code, 10 runs (242 atoms): 150 to 382 s each on 16 vCPUs (AMD EPYC, Intel Xeon)."]}